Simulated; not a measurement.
{"formula": "FePtSbO6", "space_group": "P-31c", "property": "magnetic ordering temperature, exchange couplings and magnons", "method": {"name": "r²SCAN+U (U = 2.5 eV on Fe) fit to collinear orders' energies, with a classical Monte Carlo", "program": "The DFT code and UppASD 6.0.2", "known_error": "On oxides and fluorides with a U it was mostly too low, and came within a quarter of the measured ordering temperature for 7 of 9 in our first test but only 1 of 11 in a second, where it gave 0.1 to 2 times the measured one, and it was far too high for a ferromagnetic iodide."}, "notes": ["The couplings are from the energies of collinear orders, with the relaxed crystal held. 11 runs were made, in cells of up to 36 atoms. The k-meshes have 24 to 48 points.", "The magnons are from linear spin-wave theory without anisotropy.", "The Curie–Weiss temperature is much rougher than an ordering temperature, and can have the wrong sign where couplings compete.", "A coupling's neighbours are the number of such pairs that an atom of its first site has, on average.", "With the same couplings, quantum spins S would have mean-field and Curie–Weiss temperatures (S + 1)/S times as large as these classical ones.", "With a U the couplings and magnons may still be too strong. Classical spins order too low, which can hide that in the temperature.", "The values leave out spin–orbit coupling.", "The remaining notes are on the crystal's structure and ground state.", "In our tests on oxides, the gap in r²SCAN with a U missed measured ones by 0.5 eV on average, and was about as often too wide as too narrow.", "r²SCAN+U can choose the wrong magnetic order, or give one to a crystal that really has none."], "structure": {"cell": {"a": 5.134, "c": 8.672}, "sites": [["Fe", "2b", 0, 0, 0], ["Pt", "2c", "1/3", "2/3", 0.25], ["Sb", "2d", "2/3", "1/3", 0.25], ["O", "12i", 0.0025, 0.3404, 0.6277]], "relaxed_in": "r²SCAN+U (U = 2.5 eV on Fe)", "starting_structure": "a calculated one from the Alexandria database"}, "values": {"neel_temperature_K": 50, "mean_field_temperature_K": 64, "curie_weiss_temperature_K": -75, "model_keeps_the_order": true, "magnon_bandwidth_meV": 7.1, "fastest_magnon_speed_km_per_s": 4.7, "slowest_magnon_speed_km_per_s": 3.4, "mean_spins_with_what_they_induce_μB": {"Fe": 5.0}, "chief_couplings": [{"pair": "Fe–Fe", "distance_Å": 4.34, "neighbours": 2, "spins": "opposed", "J_meV": -1.56}, {"pair": "Fe–Fe", "distance_Å": 5.13, "neighbours": 6, "spins": "parallel", "J_meV": -0.23}, {"pair": "Fe–Fe", "distance_Å": 6.72, "neighbours": 6, "spins": "opposed", "J_meV": -2.47}, {"pair": "Fe–Fe", "distance_Å": 8.67, "neighbours": 2, "spins": "parallel", "J_meV": -0.03}]}, "ground_state": {"method": "r²SCAN+U", "program": "dft", "energy_above_hull_meV_per_atom": 64, "magnetic_order": "antiferromagnetic"}, "notes_on_the_results": {"notes": ["They are fitted to E = −Σ J e·e over pairs of unit vectors, so a positive J favours parallel spins. There are 4 couplings, out to 8.7 Å, which take in those of longer bonds. The fit has no separate term for one bond within that reach. The fit misses the energies by 0.01 meV per spin, where those energies span 18 meV per spin.", "All of one atom's couplings add up to: Fe +16.5 meV. In such a sum each counts as positive where it favours this order. In the model, parallel spins lie 18 meV per spin above this order, with the structure held.", "In the model this order is stable against every small turn, so no spiral, canting or other order lies lower."]}, "run_times": {"this_property": ["r²SCAN+U single point, 2 runs (18 atoms, 48 k-points, spin-polarised): 11 to 12 s each on 4 vCPUs (AMD EPYC).", "r²SCAN+U single point, 9 runs (36 atoms, spin-polarised): from 9 s to 21 s (both of those: 48 k-points) on 16 vCPUs (AMD EPYC), summing to 2.4 min.", "UppASD, classical Heisenberg Monte Carlo temperature scan with the model's ground state and spin waves (2 spins and 16 couplings per cell, supercells of some thousands of spins): 19 s on 16 vCPUs (AMD EPYC).", "Together these used 44 vCPU-minutes."]}}